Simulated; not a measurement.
{"formula": "SrGa2B2O7", "space_group": "Cmcm", "property": "band gap under pressure", "method": {"name": "r²SCAN, from cells of slightly less and more volume with the shape and atoms relaxed, at 0 K", "program": "dft", "known_error": "In our tests of r²SCAN on nine mostly stiff crystals without moments, the gap's dE/d ln V was on average 1.0 eV from the measured one and its dE/dP 7 meV per GPa, though a soft crystal's error per GPa can be many times that."}, "notes": ["The remaining notes are on the crystal's structure and ground state.", "The gap in r²SCAN is typically 20 to 30% too narrow, by our tests."], "caution": "Some of these results are doubtful; see the notes after them.", "values": {"gap_slope_with_pressure_meV_per_GPa": null, "gap_slope_with_log_volume_eV": null, "least_direct_gap_slope_with_log_volume_eV": null, "hydrostatic_bulk_modulus_GPa": 89.5}, "structure": {"cell": {"a": 11.71, "b": 8.372, "c": 5.702}, "sites": [["Sr", "4c", 0, 0.1835, 0.25], ["Ga", "8g", 0.2091, 0.9157, 0.25], ["B", "8g", 0.1093, 0.5961, 0.25], ["O", "4c", 0, 0.6624, 0.25], ["O", "8e", 0.1298, 0, 0], ["O", "8g", 0.1303, 0.4353, 0.25], ["O", "8g", 0.1996, 0.6965, 0.25]], "relaxed_in": "r²SCAN", "starting_structure": "a measured one from the Crystallography Open Database"}, "ground_state": {"method": "r²SCAN", "program": "dft", "energy_above_hull_meV_per_atom": 5, "band_gap_eV": 4.85, "magnetic_order": "none"}, "notes_on_the_results": {"notes": ["With 2% less and more volume (steps of 0.02 in ln V), and the shape and atoms relaxed, the pressure changes by +1.87 and −1.71 GPa, which is a bulk modulus of 89.5 GPa. Each 1% of volume changes a by 0.28%, b by 0.21% and c by 0.51%.", "The r²SCAN gap changes by +74 meV when squeezed and by −99 meV when stretched. Those make no single slope. The squeezed side alone gives a dE/d ln V of −3.70 eV and the stretched side −4.97, and neither counts as a result.", "The least direct gap changes by +41 meV when squeezed and by −67 meV when stretched. Those make no single slope. The squeezed side alone gives a dE/d ln V of −2.05 eV and the stretched side −3.33, and neither counts as a result."]}, "run_times": {"this_property": ["r²SCAN relaxation in a fixed cell, 6 runs (24 atoms, 160 k-points): from 16 s (2 steps) to 27 s (6 steps) on 16 vCPUs (AMD EPYC), summing to 2.2 min.", "r²SCAN single point with band energies, 3 runs (24 atoms, 36 k-points): from 8 s to 9 s (both of those: bands at 41 k-points) on 16 vCPUs (AMD EPYC), summing to 25 s.", "Together these used 41 vCPU-minutes."]}}